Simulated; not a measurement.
{"formula": "NiPt2Cu5", "space_group": "Pbam", "property": "orbital make-up of the electronic states", "method": {"name": "r²SCAN, with Löwdin's projections of the states", "program": "our DFT code", "known_error": "In our tests on 61 crystals, our DFT code and VASP agreed within 0.05 eV on a centre and 1 point on a share nine times in ten, but another choice of orbitals often changes a share by 10 to 60% of itself, and typically moves a centre by 0.1 eV, or by 0.3 for an early metal's d and 0.7 for a metal's p."}, "notes": ["Our DFT code projects the states on free atoms' orbitals, made orthogonal by Löwdin's method, and our own script averages over energy, so counts and shares are approximate.", "A shell's centre is the mean energy of the middle 80% of its filled states, over all its element's atoms, and its marks are the means around their 10% and 90% points. Its count includes its share of the bonds, so a formally empty shell has one too.", "Energies are from the Fermi level, and states are counted down to −12 eV. A shell may have gaps between its marks, so its centre is a mean and needn't be a level. Weight in a distant band can pull a mark far out, and the centre too.", "Densities of states are of both spins, and are converged to about 5%, except beside narrow peaks and in dips. Those at the Fermi level are averaged over about 0.1 eV, so beside a steep edge they take in its tail.", "The rest of the states lies in shells that aren't named, such as most elements' outer s, or in no orbital, as between the atoms. Most metals' empty p shells aren't projected on, so their neighbours' counts and shares take in part of that weight.", "These states are calculated without spin–orbit coupling, which would split Pt 5d.", "The remaining notes are on the crystal's structure and ground state.", "r²SCAN can give a metal moments that are too large, or that the real one lacks, and can choose the wrong order."], "caution": "The crystal's structure or ground state is in some doubt; see the notes after the results.", "values": {"filled_shells": {"Ni 3d": {"electrons_per_atom": 8.8, "centre_eV": -1.56, "lower_mark_eV": -3.9, "upper_mark_eV": -0.4}, "Pt 5d": {"electrons_per_atom": 9.2, "centre_eV": -3.28, "lower_mark_eV": -5.4, "upper_mark_eV": -0.8}, "Cu 3d": {"electrons_per_atom": 9.8, "centre_eV": -2.6, "lower_mark_eV": -4.4, "upper_mark_eV": -1.2}}, "states_at_the_fermi_level_per_eV_per_atom": 0.49, "mean_states_per_eV_per_atom_in_ranges_from_the_fermi_level": {"−1.5 to 0 eV": 1.56, "−0.3 to 0 eV": 0.65, "0 to 0.3 eV": 0.44, "0 to 1.5 eV": 0.29}, "shares_at_the_fermi_level_percent": {"Ni 3d": 30, "Cu 3d": 23, "Pt 5d": 15, "the rest": 31}, "states_at_the_fermi_level_per_eV_per_atom_of_its_element": {"Ni 3d": 1.19, "Pt 5d": 0.3, "Cu 3d": 0.18}}, "structure": {"cell": {"a": 5.198, "b": 10.409, "c": 3.667}, "sites": [["Ni", "2a", 0, 0, 0], ["Pt", "4h", 0.2474, 0.124, 0.5], ["Cu", "2c", 0, 0.5, 0], ["Cu", "4g", 0.0012, 0.7512, 0], ["Cu", "4h", 0.2484, 0.3747, 0.5]], "relaxed_in": "r²SCAN", "starting_structure": "a calculated one from the Alexandria database"}, "ground_state": {"method": "r²SCAN", "program": "our DFT code", "energy_above_hull_meV_per_atom": 28, "magnetic_order": "ferromagnetic", "kind_of_order_is_decided_in_this_method": false}, "notes_on_the_results": {"notes": ["Within 1.5 eV of the Fermi level the density of states, per eV and atom and averaged over about 0.1 eV, is highest (2.53) at −1.45 eV. Within 1.5 eV of the Fermi level it is lowest (0.20) at +1.10 eV.", "The remaining notes are on the crystal's structure and ground state.", "The magnetic order is undecided, since the lowest states are too close to rank with confidence."]}, "run_times": {"this_property": ["Our DFT code, r²SCAN single point with density of states (16 atoms, 280 k-points, 1,638-point k-mesh for the density of states, spin-polarised): 3.8 min on 16 vCPUs (Intel Xeon)."]}}